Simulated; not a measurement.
{"material": "amorphous ErScO₃ on GaN", "family": "amorphous insulators on GaN and silicon carbide", "design": {"channel": "GaN", "host": "Sc", "guest": "Er", "share": 0.5, "nitrogen": 0}, "what": "one cell of amorphous ErScO₃", "formula": "Er20Sc20O60", "method": "Quenched from the melt with the learned potential PET-MAD, which also gave the vibrations, and relaxed with its cell in r²SCAN (our DFT code). The gap with vibrations is from one snapshot, so its difference from the gap at rest is noisy. A gap is at Γ. It passes over one filled level for every 20 anions, and up to as many empty ones that are spread over fewer than ten atoms. The optical permittivity is from r²SCAN in VASP.", "check_against_measurements": {"summary": "Barriers for holes were compared with 18 photoemission values from three groups, mostly of simple oxides on GaN. A change of insulator within one group's values was 0.63 eV off, against 1.03 eV for predicting no change, but among the metal oxides alone it was hardly better than predicting no change. Barriers for electrons failed the same check (1.6 eV off, no better than no change), and oxynitrides, the interface's own dipole and the other properties are unchecked.", "properties": {"barrier for holes": {"bar": "missed, with an error in a change of 0.63 eV, where 0.5 was allowed and predicting no change gives 1.03", "least_change_taken_as_resolved": "0.65 eV"}}, "failed": {"barrier for electrons": "an error in a change of 1.63 eV, against a bar of 0.50 and 1.60 for predicting no change"}}, "known_limit": "Against 12 measured cases on GaN and SiC, ten of this method's conduction edges were within about 0.8 eV, as often high as low. MgO's was about 3 eV too low, and that of an oxide of Al and Ti 1.5 eV too high. So a change in the barrier for electrons between insulators was no better than predicting none. Where our DFT code holds a lanthanide's 4f shell in the core, it uses pslibrary's PAW files with an added f projector. That projector was set by agreement with VASP, so a repeat in VASP isn't wholly independent.", "caveats": ["The learned potential treated Er as Y. DFT has Er with its 4f shell in the core, so the edges leave out any 4f levels.", "By our own rule, a cell is partly crystallised if its cations' strongest Bragg peak is over half a perfect crystal's. Glassy ones have 0.15 to 0.4 of it, and some lie between.", "The hybrid's gaps of these glasses can miss those of real films by about 2 eV either way. Silica's is 9.9 eV against a measured 8.9 (Afanas'ev and Stesmans, 2000), and MgO's barriers on GaN are 2.3 eV for holes and 0.1 for electrons, against a measured 1.2 and 2.8 (Supardan and colleagues, 2019)."], "quench_ps": 14.1, "partly_crystallised": true, "density_g_cm3": 6.358, "optical_permittivity_zz": 3.899, "gap_ev": {"r2scan": 4.429, "hse06": 5.487, "dielectric_dependent_pbe0": 6.289, "dielectric_dependent_pbe0_with_vibrations": 5.85}, "cations": {"Er": {"anions_around": 6.4, "median_bond_angstrom": 2.263}, "Sc": {"anions_around": 5.55, "median_bond_angstrom": 2.091}}, "largest_force_left_ev_angstrom": 0.052, "structure_from_learned_potential": {"lattice_angstrom": [[11.259, 0.0, 0.0], [0.0, 11.259, 0.0], [0.0, 0.0, 11.259]], "sites_fractional": [["O", 0.5718, 0.6657, 0.0772], ["Er", 0.7787, 0.1076, 0.9001], ["Er", 0.5805, 0.0789, 0.6208], ["O", 0.2819, 0.8519, 0.8414], ["Er", 0.5707, 0.5767, 0.6941], ["O", 0.7643, 0.8704, 0.5088], ["Sc", 0.6725, 0.7199, 0.915], ["Er", 0.9909, 0.4307, 0.3075], ["O", 0.3307, 0.7035, 0.3186], ["Sc", 0.1671, 0.7874, 0.7078], ["Sc", 0.8335, 0.0224, 0.4379], ["O", 0.8073, 0.8184, 0.2298], ["O", 0.9527, 0.2739, 0.6959], ["O", 0.8949, 0.9952, 0.0623], ["O", 0.06, 0.5107, 0.7601], ["Er", 0.1378, 0.9836, 0.4255], ["O", 0.1247, 0.8852, 0.0852], ["O", 0.1623, 0.1359, 0.5521], ["Er", 0.0481, 0.9869, 0.9243], ["O", 0.0725, 0.8242, 0.3289], ["O", 0.3661, 0.2054, 0.7516], ["Er", 0.0019, 0.1831, 0.1373], ["O", 0.4405, 0.9758, 0.7156], ["O", 0.7296, 0.303, 0.8356], ["O", 0.4336, 0.314, 0.9572], ["O", 0.8558, 0.5592, 0.2756], ["O", 0.246, 0.8956, 0.5846], ["O", 0.623, 0.6128, 0.3201], ["O", 0.4952, 0.6854, 0.5442], ["Sc", 0.9733, 0.8927, 0.1977], ["Sc", 0.2175, 0.7534, 0.98], ["Sc", 0.7455, 0.6582, 0.1824], ["O", 0.1261, 0.5631, 0.3994], ["O", 0.1933, 0.3539, 0.8952], ["O", 0.2885, 0.5873, 0.9278], ["O", 0.9075, 0.001, 0.7814], ["Sc", 0.2708, 0.9917, 0.1181], ["O", 0.219, 0.4465, 0.5959], ["Er", 0.7012, 0.9589, 0.1472], ["Sc", 0.4508, 0.7386, 0.1876], ["O", 0.1117, 0.3388, 0.1885], ["O", 0.0634, 0.7864, 0.8667], ["O", 0.7717, 0.1325, 0.5611], ["Sc", 0.2521, 0.5015, 0.7684], ["Er", 0.5101, 0.4328, 0.2796], ["O", 0.6825, 0.1468, 0.0785], ["Sc", 0.5406, 0.2812, 0.8048], ["Sc", 0.4187, 0.8171, 0.6435], ["Er", 0.3784, 0.3168, 0.5807], ["O", 0.4028, 0.0787, 0.0176], ["Sc", 0.707, 0.2393, 0.2534], ["Sc", 0.0181, 0.3387, 0.8488], ["O", 0.8041, 0.6332, 0.0175], ["Er", 0.1981, 0.461, 0.0697], ["O", 0.9472, 0.2024, 0.9492], ["O", 0.544, 0.8764, 0.2539], ["Sc", 0.2798, 0.197, 0.9078], ["Sc", 0.0184, 0.1152, 0.6616], ["O", 0.1541, 0.0899, 0.7887], ["O", 0.6179, 0.3835, 0.1128], ["O", 0.6977, 0.0707, 0.3202], ["O", 0.5977, 0.1069, 0.8205], ["Sc", 0.0496, 0.53, 0.5781], ["Er", 0.7635, 0.423, 0.9885], ["O", 0.9775, 0.0443, 0.2976], ["O", 0.5305, 0.7521, 0.7899], ["Er", 0.4698, 0.5133, 0.9823], ["O", 0.6786, 0.3627, 0.3792], ["Er", 0.6136, 0.7892, 0.4237], ["Er", 0.881, 0.8404, 0.6588], ["Sc", 0.289, 0.0645, 0.6587], ["Er", 0.3178, 0.5921, 0.4843], ["Er", 0.4646, 0.0502, 0.3531], ["Er", 0.471, 0.9277, 0.8979], ["O", 0.1251, 0.6346, 0.1094], ["O", 0.9778, 0.9809, 0.5451], ["O", 0.3749, 0.4986, 0.1525], ["O", 0.0221, 0.7088, 0.6234], ["Er", 0.7768, 0.3212, 0.6217], ["O", 0.36, 0.8315, 0.0694], ["O", 0.9188, 0.4367, 0.4909], ["Sc", 0.7519, 0.5127, 0.4205], ["O", 0.1677, 0.1142, 0.0362], ["O", 0.7999, 0.7204, 0.7887], ["O", 0.5024, 0.2223, 0.2515], ["O", 0.4214, 0.4425, 0.4454], ["Er", 0.9493, 0.6316, 0.878], ["O", 0.2854, 0.0175, 0.2894], ["O", 0.286, 0.6654, 0.6698], ["O", 0.6337, 0.5299, 0.8775], ["O", 0.8686, 0.2952, 0.2197], ["Sc", 0.5161, 0.2129, 0.0765], ["O", 0.9533, 0.4528, 0.9641], ["O", 0.6526, 0.8939, 0.9706], ["Sc", 0.1592, 0.6879, 0.2758], ["O", 0.4288, 0.4493, 0.7443], ["O", 0.5768, 0.2807, 0.6331], ["O", 0.7168, 0.5134, 0.5933], ["O", 0.5121, 0.9248, 0.5036], ["O", 0.4133, 0.1362, 0.5188]]}, "structure_after_r2scan": {"lattice_angstrom": [[11.186, -0.567, 0.033], [-0.567, 10.932, 0.176], [0.033, 0.176, 11.148]], "sites_fractional": [["O", 0.578, 0.6934, 0.0714], ["Er", 0.7775, 0.1174, 0.892], ["Er", 0.5686, 0.0946, 0.6263], ["O", 0.2537, 0.869, 0.845], ["Er", 0.601, 0.5922, 0.695], ["O", 0.7785, 0.8763, 0.4793], ["Sc", 0.6835, 0.7582, 0.9205], ["Er", 0.9985, 0.4526, 0.277], ["O", 0.3399, 0.7119, 0.3437], ["Sc", 0.155, 0.7612, 0.7152], ["Sc", 0.8349, 0.0482, 0.4353], ["O", 0.7773, 0.8118, 0.2306], ["O", 0.9878, 0.2993, 0.6632], ["O", 0.8941, 0.9862, 0.0775], ["O", 0.0695, 0.5344, 0.7383], ["Er", 0.1424, 0.9938, 0.4376], ["O", 0.1039, 0.858, 0.1075], ["O", 0.1949, 0.1382, 0.5767], ["Er", 0.0326, 0.9691, 0.9381], ["O", 0.0668, 0.8242, 0.356], ["O", 0.3674, 0.1946, 0.7586], ["Er", 0.9989, 0.1788, 0.1401], ["O", 0.4515, 0.9508, 0.723], ["O", 0.8069, 0.313, 0.8154], ["O", 0.4188, 0.3213, 0.9756], ["O", 0.8653, 0.5804, 0.2698], ["O", 0.2389, 0.8916, 0.5864], ["O", 0.6178, 0.6044, 0.3224], ["O", 0.5112, 0.684, 0.5477], ["Sc", 0.9559, 0.8778, 0.2251], ["Sc", 0.177, 0.7254, 0.0031], ["Sc", 0.7306, 0.6315, 0.1669], ["O", 0.1349, 0.5556, 0.4149], ["O", 0.1853, 0.3545, 0.8952], ["O", 0.2806, 0.5921, 0.9326], ["O", 0.9024, 0.0023, 0.7895], ["Sc", 0.2598, 0.9766, 0.1267], ["O", 0.224, 0.4209, 0.6027], ["Er", 0.7022, 0.9655, 0.1445], ["Sc", 0.4412, 0.7193, 0.1894], ["O", 0.1209, 0.3306, 0.1983], ["O", 0.0439, 0.7645, 0.8875], ["O", 0.7588, 0.1287, 0.5772], ["Sc", 0.2562, 0.5035, 0.7694], ["Er", 0.5118, 0.4179, 0.2763], ["O", 0.7031, 0.1735, 0.0665], ["Sc", 0.5233, 0.3179, 0.7998], ["Sc", 0.4118, 0.8229, 0.5998], ["Er", 0.3563, 0.2864, 0.575], ["O", 0.392, 0.0532, 0.0094], ["Sc", 0.7099, 0.2565, 0.2386], ["Sc", 0.0014, 0.3484, 0.8469], ["O", 0.7963, 0.6386, 0.9923], ["Er", 0.2251, 0.4481, 0.0778], ["O", 0.959, 0.1958, 0.9489], ["O", 0.5368, 0.8816, 0.2436], ["Sc", 0.2655, 0.1985, 0.9163], ["Sc", 0.0347, 0.1291, 0.6724], ["O", 0.1464, 0.0848, 0.8084], ["O", 0.6525, 0.4409, 0.1316], ["O", 0.7081, 0.0814, 0.308], ["O", 0.5897, 0.1618, 0.8577], ["Sc", 0.058, 0.462, 0.5711], ["Er", 0.7742, 0.4118, 0.9886], ["O", 0.9806, 0.0468, 0.3041], ["O", 0.5227, 0.7108, 0.842], ["Er", 0.4813, 0.5407, 0.9673], ["O", 0.6737, 0.3592, 0.3783], ["Er", 0.6228, 0.7924, 0.4005], ["Er", 0.8643, 0.8666, 0.6489], ["Sc", 0.2816, 0.0292, 0.7065], ["Er", 0.3305, 0.5703, 0.4885], ["Er", 0.4745, 0.0499, 0.3419], ["Er", 0.4432, 0.8857, 0.9094], ["O", 0.1341, 0.5982, 0.1512], ["O", 0.9789, 0.0145, 0.547], ["O", 0.3965, 0.5238, 0.1529], ["O", 0.9913, 0.7437, 0.6544], ["Er", 0.7841, 0.3258, 0.6176], ["O", 0.3358, 0.8079, 0.0788], ["O", 0.9132, 0.4134, 0.4593], ["Sc", 0.7631, 0.5156, 0.4153], ["O", 0.1603, 0.102, 0.0507], ["O", 0.7561, 0.7273, 0.7594], ["O", 0.5151, 0.216, 0.2191], ["O", 0.4038, 0.4156, 0.4311], ["Er", 0.9169, 0.6289, 0.8231], ["O", 0.2869, 0.0091, 0.2964], ["O", 0.2888, 0.6666, 0.6582], ["O", 0.63, 0.4709, 0.8669], ["O", 0.8758, 0.3172, 0.1852], ["Sc", 0.5209, 0.1873, 0.0354], ["O", 0.9559, 0.4774, 0.9499], ["O", 0.6515, 0.932, 0.9549], ["Sc", 0.1661, 0.7002, 0.3016], ["O", 0.4281, 0.4668, 0.7411], ["O", 0.5814, 0.2952, 0.6366], ["O", 0.7456, 0.5231, 0.5949], ["O", 0.5292, 0.9292, 0.4935], ["O", 0.4317, 0.133, 0.5034]]}, "run_times": ["r²SCAN and HSE06 on the channel's crystal in our DFT code (4 atoms): 11 s on 16 vCPUs (Intel Xeon).", "melt, quench and vibrations of the glass with PET-MAD, 6 runs (100 atoms): 2,528 to 2,619 s each on 4 vCPUs (AMD EPYC).", "r²SCAN relaxation of the glass in our DFT code, 6 runs (100 atoms): 196 to 622 s each on 16 vCPUs (Intel Xeon).", "levels of the glass in our DFT code, once with HSE06 and twice with dielectric-dependent PBE0, 6 runs (100 atoms): 238 to 430 s each on 16 vCPUs (AMD EPYC, Intel Xeon).", "melt and quench of the insulator on the channel with PET-MAD, 10 runs (282 atoms): 744 to 2,513 s each on 16 vCPUs (AMD EPYC, Intel Xeon).", "r²SCAN relaxation of the stack in our DFT code, 10 runs (372 atoms): 472 to 1,473 s each on 16 vCPUs (AMD EPYC, Intel Xeon)."]}